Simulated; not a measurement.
{"material": "amorphous Y₀.₉Si₀.₁O₁.₃₃N₀.₁₅ on GaN", "family": "amorphous insulators on GaN and silicon carbide", "design": {"channel": "GaN", "host": "Y", "guest": "Si", "share": 0.1, "nitrogen": 0.1}, "what": "one periodic stack of amorphous Y₀.₉Si₀.₁O₁.₃₃N₀.₁₅ and GaN(0001), with two interfaces", "formula": "Ga120Y39H18N127O65Si4", "method": "Quenched from the melt with the learned potential PET-MAD, and partly relaxed in r²SCAN with the channel's inner planes held. The barriers use this stack's line-up, HSE06 edges for the channel, and dielectric-dependent PBE0 edges for the vibrating glass. The channel is two mirrored halves, whose backs are capped with hydrogen and face each other across a gap.", "check_against_measurements": {"summary": "Barriers for holes were compared with 18 photoemission values from three groups, mostly of simple oxides on GaN. A change of insulator within one group's values was 0.63 eV off, against 1.03 eV for predicting no change, but among the metal oxides alone it was hardly better than predicting no change. Barriers for electrons failed the same check (1.6 eV off, no better than no change), and oxynitrides, the interface's own dipole and the other properties are unchecked.", "properties": {"barrier for holes": {"bar": "missed, with an error in a change of 0.63 eV, where 0.5 was allowed and predicting no change gives 1.03", "least_change_taken_as_resolved": "0.65 eV"}}, "failed": {"barrier for electrons": "an error in a change of 1.63 eV, against a bar of 0.50 and 1.60 for predicting no change"}}, "known_limit": "Against 12 measured cases on GaN and SiC, ten of this method's conduction edges were within about 0.8 eV, as often high as low. MgO's was about 3 eV too low, and that of an oxide of Al and Ti 1.5 eV too high. So a change in the barrier for electrons between insulators was no better than predicting none.", "caveats": ["By our own rule, a cell is partly crystallised if its cations' strongest Bragg peak is over half a perfect crystal's. Glassy ones have 0.15 to 0.4 of it, and some lie between.", "The hybrid's gaps of these glasses can miss those of real films by about 2 eV either way. Silica's is 9.9 eV against a measured 8.9 (Afanas'ev and Stesmans, 2000), and MgO's barriers on GaN are 2.3 eV for holes and 0.1 for electrons, against a measured 1.2 and 2.8 (Supardan and colleagues, 2019)."], "quench_ps": 13.8, "partly_crystallised": false, "strongest_bragg_peak_of_the_cations": 0.273, "barriers_ev": {"electrons": 1.576, "holes": -0.016}, "r2scan_gap_at_one_k_point_ev": 0.859, "largest_force_left_ev_angstrom": 0.091, "structure_from_learned_potential": {"lattice_angstrom": [[9.567, 5.524, 0.0], [-9.567, 5.524, 0.0], [0.0, 0.0, 47.679]], "sites_fractional": [["Ga", 0.0006, 0.499, 0.5893], ["Ga", 0.1728, 0.8324, 0.5892], ["Ga", 0.0018, 0.015, 0.5878], ["Ga", 0.1758, 0.3402, 0.5843], ["Ga", 0.339, 0.6708, 0.5887], ["Ga", 0.3313, 0.1624, 0.591], ["Ga", 0.5069, 0.5038, 0.589], ["Ga", 0.6675, 0.8329, 0.5881], ["Ga", 0.5021, 0.9997, 0.5873], ["Ga", 0.6686, 0.3406, 0.5919], ["Ga", 0.8459, 0.6788, 0.5909], ["Ga", 0.8299, 0.1663, 0.5783], ["N", 0.1692, 0.6646, 0.5753], ["N", 0.3365, 0.9997, 0.5752], ["N", 0.1716, 0.1709, 0.5737], ["N", 0.3433, 0.5093, 0.5743], ["N", 0.5026, 0.8351, 0.5741], ["N", 0.4988, 0.3323, 0.5758], ["N", 0.6749, 0.6704, 0.5758], ["N", 0.8303, 0.9988, 0.5734], ["N", 0.6651, 0.1713, 0.5749], ["N", 0.8375, 0.5063, 0.5763], ["N", 0.0086, 0.8455, 0.5764], ["N", 0.0004, 0.3322, 0.5738], ["Ga", 0.1673, 0.6667, 0.5343], ["Ga", 0.3329, 0.0002, 0.5343], ["Ga", 0.1682, 0.1664, 0.5335], ["Ga", 0.3364, 0.5027, 0.5336], ["Ga", 0.4999, 0.8331, 0.5336], ["Ga", 0.4992, 0.3328, 0.5351], ["Ga", 0.668, 0.6663, 0.5346], ["Ga", 0.833, 0.9971, 0.5324], ["Ga", 0.6632, 0.1677, 0.533], ["Ga", 0.8333, 0.5009, 0.5351], ["Ga", 0.001, 0.8342, 0.5348], ["Ga", 0.002, 0.3357, 0.5324], ["N", 0.0, 0.5, 0.5206], ["N", 0.1667, 0.8333, 0.5206], ["N", 0.0, 0.0, 0.5206], ["N", 0.1667, 0.3333, 0.5206], ["N", 0.3333, 0.6667, 0.5206], ["N", 0.3333, 0.1667, 0.5206], ["N", 0.5, 0.5, 0.5206], ["N", 0.6667, 0.8333, 0.5206], ["N", 0.5, 0.0, 0.5206], ["N", 0.6667, 0.3333, 0.5206], ["N", 0.8333, 0.6667, 0.5206], ["N", 0.8333, 0.1667, 0.5206], ["Ga", 0.0, 0.5, 0.4795], ["Ga", 0.1667, 0.8333, 0.4795], ["Ga", 0.0, 0.0, 0.4795], ["Ga", 0.1667, 0.3333, 0.4795], ["Ga", 0.3333, 0.6667, 0.4795], ["Ga", 0.3333, 0.1667, 0.4795], ["Ga", 0.5, 0.5, 0.4795], ["Ga", 0.6667, 0.8333, 0.4795], ["Ga", 0.5, 0.0, 0.4795], ["Ga", 0.6667, 0.3333, 0.4795], ["Ga", 0.8333, 0.6667, 0.4795], ["Ga", 0.8333, 0.1667, 0.4795], ["N", 0.1667, 0.6667, 0.4661], ["N", 0.3333, 1.0, 0.4661], ["N", 0.1667, 0.1667, 0.4661], ["N", 0.3333, 0.5, 0.4661], ["N", 0.5, 0.8333, 0.4661], ["N", 0.5, 0.3333, 0.4661], ["N", 0.6667, 0.6667, 0.4661], ["N", 0.8333, 1.0, 0.4661], ["N", 0.6667, 0.1667, 0.4661], ["N", 0.8333, 0.5, 0.4661], ["N", 0.0, 0.8333, 0.4661], ["N", 1.0, 0.3333, 0.4661], ["Ga", 0.1667, 0.6667, 0.4251], ["Ga", 0.3333, 1.0, 0.4251], ["Ga", 0.1667, 0.1667, 0.4251], ["Ga", 0.3333, 0.5, 0.4251], ["Ga", 0.5, 0.8333, 0.4251], ["Ga", 0.5, 0.3333, 0.4251], ["Ga", 0.6667, 0.6667, 0.4251], ["Ga", 0.8333, 1.0, 0.4251], ["Ga", 0.6667, 0.1667, 0.4251], ["Ga", 0.8333, 0.5, 0.4251], ["Ga", 0.0, 0.8333, 0.4251], ["Ga", 1.0, 0.3333, 0.4251], ["N", 0.0, 0.5, 0.4116], ["N", 0.1667, 0.8333, 0.4116], ["N", 0.0, 0.0, 0.4116], ["N", 0.1667, 0.3333, 0.4116], ["N", 0.3333, 0.6667, 0.4116], ["N", 0.3333, 0.1667, 0.4116], ["N", 0.5, 0.5, 0.4116], ["N", 0.6667, 0.8333, 0.4116], ["N", 0.5, 0.0, 0.4116], ["N", 0.6667, 0.3333, 0.4116], ["N", 0.8333, 0.6667, 0.4116], ["N", 0.8333, 0.1667, 0.4116], ["Ga", 0.0, 0.5, 0.3706], ["Ga", 0.1667, 0.8333, 0.3706], ["Ga", 0.0, 0.0, 0.3706], ["Ga", 0.1667, 0.3333, 0.3706], ["Ga", 0.3333, 0.6667, 0.3706], ["Ga", 0.3333, 0.1667, 0.3706], ["Ga", 0.5, 0.5, 0.3706], ["Ga", 0.6667, 0.8333, 0.3706], ["Ga", 0.5, 0.0, 0.3706], ["Ga", 0.6667, 0.3333, 0.3706], ["Ga", 0.8333, 0.6667, 0.3706], ["Ga", 0.8333, 0.1667, 0.3706], ["N", 0.1667, 0.6667, 0.3572], ["N", 0.3333, 1.0, 0.3572], ["N", 0.1667, 0.1667, 0.3572], ["N", 0.3333, 0.5, 0.3572], ["N", 0.5, 0.8333, 0.3572], ["N", 0.5, 0.3333, 0.3572], ["N", 0.6667, 0.6667, 0.3572], ["N", 0.8333, 1.0, 0.3572], ["N", 0.6667, 0.1667, 0.3572], ["N", 0.8333, 0.5, 0.3572], ["N", 0.0, 0.8333, 0.3572], ["N", 1.0, 0.3333, 0.3572], ["H", 0.3333, 1.0, 0.3358], ["H", 0.1667, 0.1667, 0.3358], ["H", 0.3333, 0.5, 0.3358], ["H", 0.5, 0.8333, 0.3358], ["H", 0.6667, 0.6667, 0.3358], ["H", 0.6667, 0.1667, 0.3358], ["H", 0.8333, 0.5, 0.3358], ["H", 0.0, 0.8333, 0.3358], ["H", 1.0, 0.3333, 0.3358], ["Ga", 0.9968, 0.5042, 0.0006], ["Ga", 0.1645, 0.8321, 0.0083], ["Ga", 0.0005, 0.9998, 0.0018], ["Ga", 0.1629, 0.3313, 0.0007], ["Ga", 0.3333, 0.6653, 0.9994], ["Ga", 0.3315, 0.1652, 0.9975], ["Ga", 0.5015, 0.4992, 0.998], ["Ga", 0.6658, 0.8341, 0.9973], ["Ga", 0.4974, 0.9956, 0.9959], ["Ga", 0.6674, 0.3357, 0.9963], ["Ga", 0.8311, 0.6666, 0.999], ["Ga", 0.8344, 0.1692, 0.0085], ["N", 0.1678, 0.6664, 0.0145], ["N", 0.3347, 0.0, 0.0125], ["N", 0.1687, 0.1672, 0.0139], ["N", 0.3329, 0.4978, 0.013], ["N", 0.4998, 0.834, 0.0123], ["N", 0.4993, 0.3304, 0.0119], ["N", 0.6659, 0.6695, 0.0126], ["N", 0.8304, 0.999, 0.014], ["N", 0.663, 0.1654, 0.0116], ["N", 0.8287, 0.4992, 0.0135], ["N", 0.9974, 0.8309, 0.015], ["N", 0.9991, 0.3384, 0.0151], ["Ga", 0.1674, 0.6649, 0.0556], ["Ga", 0.336, 0.0026, 0.0546], ["Ga", 0.1682, 0.1673, 0.0544], ["Ga", 0.3344, 0.4999, 0.0539], ["Ga", 0.5005, 0.8337, 0.0534], ["Ga", 0.5002, 0.3336, 0.0532], ["Ga", 0.6661, 0.6668, 0.0536], ["Ga", 0.832, 0.9973, 0.0554], ["Ga", 0.6636, 0.167, 0.0543], ["Ga", 0.8318, 0.4996, 0.054], ["Ga", 0.9976, 0.8321, 0.0558], ["Ga", 0.002, 0.3357, 0.0559], ["N", 0.0, 0.5, 0.0679], ["N", 0.1667, 0.8333, 0.0679], ["N", 0.0, 0.0, 0.0679], ["N", 0.1667, 0.3333, 0.0679], ["N", 0.3333, 0.6667, 0.0679], ["N", 0.3333, 0.1667, 0.0679], ["N", 0.5, 0.5, 0.0679], ["N", 0.6667, 0.8333, 0.0679], ["N", 0.5, 0.0, 0.0679], ["N", 0.6667, 0.3333, 0.0679], ["N", 0.8333, 0.6667, 0.0679], ["N", 0.8333, 0.1667, 0.0679], ["Ga", 0.0, 0.5, 0.1089], ["Ga", 0.1667, 0.8333, 0.1089], ["Ga", 0.0, 0.0, 0.1089], ["Ga", 0.1667, 0.3333, 0.1089], ["Ga", 0.3333, 0.6667, 0.1089], ["Ga", 0.3333, 0.1667, 0.1089], ["Ga", 0.5, 0.5, 0.1089], ["Ga", 0.6667, 0.8333, 0.1089], ["Ga", 0.5, 0.0, 0.1089], ["Ga", 0.6667, 0.3333, 0.1089], ["Ga", 0.8333, 0.6667, 0.1089], ["Ga", 0.8333, 0.1667, 0.1089], ["N", 0.1667, 0.6667, 0.1224], ["N", 0.3333, 1.0, 0.1224], ["N", 0.1667, 0.1667, 0.1224], ["N", 0.3333, 0.5, 0.1224], ["N", 0.5, 0.8333, 0.1224], ["N", 0.5, 0.3333, 0.1224], ["N", 0.6667, 0.6667, 0.1224], ["N", 0.8333, 1.0, 0.1224], ["N", 0.6667, 0.1667, 0.1224], ["N", 0.8333, 0.5, 0.1224], ["N", 0.0, 0.8333, 0.1224], ["N", 1.0, 0.3333, 0.1224], ["Ga", 0.1667, 0.6667, 0.1634], ["Ga", 0.3333, 1.0, 0.1634], ["Ga", 0.1667, 0.1667, 0.1634], ["Ga", 0.3333, 0.5, 0.1634], ["Ga", 0.5, 0.8333, 0.1634], ["Ga", 0.5, 0.3333, 0.1634], ["Ga", 0.6667, 0.6667, 0.1634], ["Ga", 0.8333, 1.0, 0.1634], ["Ga", 0.6667, 0.1667, 0.1634], ["Ga", 0.8333, 0.5, 0.1634], ["Ga", 0.0, 0.8333, 0.1634], ["Ga", 1.0, 0.3333, 0.1634], ["N", 0.0, 0.5, 0.1768], ["N", 0.1667, 0.8333, 0.1768], ["N", 0.0, 0.0, 0.1768], ["N", 0.1667, 0.3333, 0.1768], ["N", 0.3333, 0.6667, 0.1768], ["N", 0.3333, 0.1667, 0.1768], ["N", 0.5, 0.5, 0.1768], ["N", 0.6667, 0.8333, 0.1768], ["N", 0.5, 0.0, 0.1768], ["N", 0.6667, 0.3333, 0.1768], ["N", 0.8333, 0.6667, 0.1768], ["N", 0.8333, 0.1667, 0.1768], ["Ga", 0.0, 0.5, 0.2179], ["Ga", 0.1667, 0.8333, 0.2179], ["Ga", 0.0, 0.0, 0.2179], ["Ga", 0.1667, 0.3333, 0.2179], ["Ga", 0.3333, 0.6667, 0.2179], ["Ga", 0.3333, 0.1667, 0.2179], ["Ga", 0.5, 0.5, 0.2179], ["Ga", 0.6667, 0.8333, 0.2179], ["Ga", 0.5, 0.0, 0.2179], ["Ga", 0.6667, 0.3333, 0.2179], ["Ga", 0.8333, 0.6667, 0.2179], ["Ga", 0.8333, 0.1667, 0.2179], ["N", 0.1667, 0.6667, 0.2313], ["N", 0.3333, 1.0, 0.2313], ["N", 0.1667, 0.1667, 0.2313], ["N", 0.3333, 0.5, 0.2313], ["N", 0.5, 0.8333, 0.2313], ["N", 0.5, 0.3333, 0.2313], ["N", 0.6667, 0.6667, 0.2313], ["N", 0.8333, 1.0, 0.2313], ["N", 0.6667, 0.1667, 0.2313], ["N", 0.8333, 0.5, 0.2313], ["N", 0.0, 0.8333, 0.2313], ["N", 1.0, 0.3333, 0.2313], ["H", 0.3333, 1.0, 0.2527], ["H", 0.1667, 0.1667, 0.2527], ["H", 0.3333, 0.5, 0.2527], ["H", 0.5, 0.8333, 0.2527], ["H", 0.6667, 0.6667, 0.2527], ["H", 0.6667, 0.1667, 0.2527], ["H", 0.8333, 0.5, 0.2527], ["H", 0.0, 0.8333, 0.2527], ["H", 1.0, 0.3333, 0.2527], ["N", 0.8988, 0.052, 0.9133], ["Y", 0.2127, 0.7156, 0.7299], ["Y", 0.3309, 0.3321, 0.6469], ["O", 0.254, 0.8462, 0.8849], ["O", 0.4613, 0.8629, 0.8264], ["Y", 0.0984, 0.3755, 0.7112], ["O", 0.4601, 0.8064, 0.7314], ["O", 0.5898, 0.0854, 0.7559], ["O", 0.257, 0.5833, 0.6937], ["O", 0.6767, 0.3408, 0.9578], ["Y", 0.1581, 0.6361, 0.6535], ["O", 0.6816, 0.7857, 0.8468], ["Y", 0.0834, 0.2247, 0.8283], ["O", 0.6428, 0.3474, 0.756], ["O", 0.6737, 0.4186, 0.9004], ["O", 0.6689, 0.6238, 0.6941], ["N", 0.6441, 0.0589, 0.8925], ["O", 0.0964, 0.715, 0.6891], ["Y", 0.7173, 0.6101, 0.8732], ["O", 0.96, 0.2264, 0.7901], ["O", 0.8656, 0.3067, 0.7244], ["O", 0.293, 0.0316, 0.8379], ["O", 0.9871, 0.0544, 0.6254], ["O", 0.6165, 0.222, 0.8416], ["N", 0.9135, 0.4676, 0.8007], ["Y", 0.7656, 0.2981, 0.8787], ["O", 0.2223, 0.2175, 0.8619], ["Y", 0.8842, 0.4636, 0.7557], ["O", 0.498, 0.9971, 0.9574], ["Y", 0.5088, 0.1608, 0.6518], ["Y", 0.142, 0.4824, 0.9386], ["Y", 0.9972, 0.2532, 0.6429], ["Y", 0.2269, 0.1543, 0.7083], ["O", 0.1289, 0.5112, 0.7515], ["N", 0.3022, 0.1314, 0.6303], ["O", 0.9025, 0.7029, 0.9004], ["O", 0.3905, 0.6304, 0.7886], ["O", 0.657, 0.7201, 0.9043], ["Y", 0.8335, 0.842, 0.8128], ["O", 0.0141, 0.4687, 0.6263], ["O", 0.8963, 0.5148, 0.8561], ["O", 0.8685, 0.7118, 0.6299], ["Y", 0.4161, 0.2646, 0.8312], ["O", 0.408, 0.129, 0.8998], ["Si", 0.8153, 0.3339, 0.6936], ["Y", 0.8524, 0.5277, 0.9329], ["O", 0.9843, 0.6747, 0.7417], ["O", 0.7248, 0.9261, 0.7863], ["O", 0.1107, 0.3079, 0.964], ["O", 0.3136, 0.3576, 0.9197], ["Y", 0.2055, 0.9506, 0.7966], ["O", 0.0132, 0.9449, 0.7811], ["O", 0.528, 0.8549, 0.6736], ["Y", 0.456, 0.9998, 0.8622], ["Y", 0.303, 0.426, 0.8786], ["Y", 0.7852, 0.2322, 0.8116], ["O", 0.5139, 0.5026, 0.9597], ["O", 0.9768, 0.4502, 0.9061], ["Y", 0.3128, 0.9643, 0.9282], ["Y", 0.4587, 0.6597, 0.833], ["O", 0.4313, 0.1371, 0.7886], ["O", 0.4105, 0.1672, 0.733], ["Si", 0.5189, 0.8468, 0.6395], ["O", 0.2907, 0.5946, 0.9031], ["O", 0.8061, 0.9903, 0.7215], ["N", 0.2158, 0.524, 0.8423], ["O", 0.2659, 0.8113, 0.7735], ["O", 0.8442, 0.678, 0.9612], ["O", 0.3687, 0.7087, 0.6288], ["O", 0.1489, 0.2633, 0.6772], ["O", 0.4418, 0.2898, 0.6813], ["Y", 0.4816, 0.6649, 0.7031], ["O", 0.1205, 0.9686, 0.9175], ["Y", 0.2862, 0.413, 0.7681], ["Y", 0.4905, 0.3171, 0.9311], ["O", 0.8734, 0.2031, 0.8485], ["Y", 0.1284, 0.618, 0.8752], ["Y", 0.6374, 0.0123, 0.7144], ["O", 0.0758, 0.9551, 0.6905], ["Y", 0.926, 0.0625, 0.7603], ["N", 0.2735, 0.2814, 0.8015], ["Si", 0.9134, 0.5813, 0.8249], ["Y", 0.7088, 0.0496, 0.9353], ["Y", 0.7905, 0.9914, 0.8726], ["Y", 0.5003, 0.8677, 0.7802], ["O", 0.414, 0.4692, 0.7284], ["O", 0.7842, 0.464, 0.695], ["O", 0.7989, 0.6323, 0.8229], ["Y", 0.6978, 0.5366, 0.6506], ["O", 0.0758, 0.7229, 0.823], ["O", 0.6656, 0.8458, 0.958], ["O", 0.3226, 0.6532, 0.9613], ["O", 0.6508, 0.8437, 0.6262], ["O", 0.166, 0.8088, 0.6276], ["Y", 0.1217, 0.1522, 0.9362], ["Si", 0.5139, 0.1813, 0.7594], ["Y", 0.1674, 0.604, 0.8012], ["O", 0.0079, 0.5294, 0.963], ["O", 0.9547, 0.3674, 0.676], ["Y", 0.9261, 0.7348, 0.705], ["O", 0.9743, 0.9926, 0.8437], ["N", 0.663, 0.3395, 0.6307], ["Y", 0.8672, 0.8392, 0.9306], ["O", 0.5137, 0.5104, 0.6281], ["O", 0.6748, 0.1892, 0.6851], ["O", 0.5157, 0.9863, 0.6271], ["O", 0.1862, 0.3625, 0.6223], ["O", 0.3223, 0.1464, 0.9588], ["Y", 0.1428, 0.99, 0.8725], ["Y", 0.567, 0.4098, 0.717], ["Y", 0.0842, 0.9385, 0.6444], ["O", 0.4891, 0.4839, 0.8536], ["O", 0.9903, 0.9887, 0.965], ["O", 0.1304, 0.2299, 0.7375], ["Y", 0.4915, 0.6546, 0.9351]]}, "structure_after_r2scan": {"lattice_angstrom": [[9.567, 5.524, 0.0], [-9.567, 5.524, 0.0], [0.0, 0.0, 47.679]], "sites_fractional": [["Ga", 0.0002, 0.4969, 0.5899], ["Ga", 0.1724, 0.8304, 0.5896], ["Ga", 0.0013, 0.0126, 0.5881], ["Ga", 0.1754, 0.3386, 0.5848], ["Ga", 0.3383, 0.6692, 0.5888], ["Ga", 0.3298, 0.1599, 0.5914], ["Ga", 0.5062, 0.5026, 0.5895], ["Ga", 0.6673, 0.832, 0.5885], ["Ga", 0.5017, 0.9979, 0.5877], ["Ga", 0.6667, 0.3385, 0.5922], ["Ga", 0.8449, 0.6767, 0.5913], ["Ga", 0.8304, 0.1656, 0.5786], ["N", 0.1687, 0.663, 0.5754], ["N", 0.3361, 0.9978, 0.5753], ["N", 0.1706, 0.1693, 0.5738], ["N", 0.3428, 0.5079, 0.5745], ["N", 0.5024, 0.8338, 0.5742], ["N", 0.4974, 0.3313, 0.5759], ["N", 0.6742, 0.6693, 0.576], ["N", 0.8303, 0.9977, 0.5736], ["N", 0.6649, 0.1696, 0.5751], ["N", 0.837, 0.5046, 0.5766], ["N", 0.0081, 0.8435, 0.5766], ["N", 0.0011, 0.3316, 0.5738], ["Ga", 0.1673, 0.6666, 0.5346], ["Ga", 0.3329, 0.0, 0.5346], ["Ga", 0.1682, 0.1664, 0.5337], ["Ga", 0.3365, 0.5027, 0.5339], ["Ga", 0.4999, 0.8331, 0.5338], ["Ga", 0.4989, 0.3326, 0.5353], ["Ga", 0.6679, 0.6661, 0.5349], ["Ga", 0.833, 0.997, 0.5326], ["Ga", 0.6631, 0.1677, 0.5333], ["Ga", 0.8333, 0.5009, 0.5354], ["Ga", 0.001, 0.834, 0.5351], ["Ga", 0.0023, 0.3358, 0.5326], ["N", 0.0, 0.5, 0.5206], ["N", 0.1667, 0.8333, 0.5206], ["N", 0.0, 0.0, 0.5206], ["N", 0.1667, 0.3333, 0.5206], ["N", 0.3333, 0.6667, 0.5206], ["N", 0.3333, 0.1667, 0.5206], ["N", 0.5, 0.5, 0.5206], ["N", 0.6667, 0.8333, 0.5206], ["N", 0.5, 0.0, 0.5206], ["N", 0.6667, 0.3333, 0.5206], ["N", 0.8333, 0.6667, 0.5206], ["N", 0.8333, 0.1667, 0.5206], ["Ga", 0.0, 0.5, 0.4795], ["Ga", 0.1667, 0.8333, 0.4795], ["Ga", 0.0, 0.0, 0.4795], ["Ga", 0.1667, 0.3333, 0.4795], ["Ga", 0.3333, 0.6667, 0.4795], ["Ga", 0.3333, 0.1667, 0.4795], ["Ga", 0.5, 0.5, 0.4795], ["Ga", 0.6667, 0.8333, 0.4795], ["Ga", 0.5, 0.0, 0.4795], ["Ga", 0.6667, 0.3333, 0.4795], ["Ga", 0.8333, 0.6667, 0.4795], ["Ga", 0.8333, 0.1667, 0.4795], ["N", 0.1667, 0.6667, 0.4661], ["N", 0.3333, 1.0, 0.4661], ["N", 0.1667, 0.1667, 0.4661], ["N", 0.3333, 0.5, 0.4661], ["N", 0.5, 0.8333, 0.4661], ["N", 0.5, 0.3333, 0.4661], ["N", 0.6667, 0.6667, 0.4661], ["N", 0.8333, 1.0, 0.4661], ["N", 0.6667, 0.1667, 0.4661], ["N", 0.8333, 0.5, 0.4661], ["N", 0.0, 0.8333, 0.4661], ["N", 1.0, 0.3333, 0.4661], ["Ga", 0.1667, 0.6667, 0.4251], ["Ga", 0.3333, 1.0, 0.4251], ["Ga", 0.1667, 0.1667, 0.4251], ["Ga", 0.3333, 0.5, 0.4251], ["Ga", 0.5, 0.8333, 0.4251], ["Ga", 0.5, 0.3333, 0.4251], ["Ga", 0.6667, 0.6667, 0.4251], ["Ga", 0.8333, 1.0, 0.4251], ["Ga", 0.6667, 0.1667, 0.4251], ["Ga", 0.8333, 0.5, 0.4251], ["Ga", 0.0, 0.8333, 0.4251], ["Ga", 1.0, 0.3333, 0.4251], ["N", 0.0, 0.5, 0.4116], ["N", 0.1667, 0.8333, 0.4116], ["N", 0.0, 0.0, 0.4116], ["N", 0.1667, 0.3333, 0.4116], ["N", 0.3333, 0.6667, 0.4116], ["N", 0.3333, 0.1667, 0.4116], ["N", 0.5, 0.5, 0.4116], ["N", 0.6667, 0.8333, 0.4116], ["N", 0.5, 0.0, 0.4116], ["N", 0.6667, 0.3333, 0.4116], ["N", 0.8333, 0.6667, 0.4116], ["N", 0.8333, 0.1667, 0.4116], ["Ga", 0.0, 0.5, 0.3706], ["Ga", 0.1667, 0.8333, 0.3706], ["Ga", 0.0, 0.0, 0.3706], ["Ga", 0.1667, 0.3333, 0.3706], ["Ga", 0.3333, 0.6667, 0.3706], ["Ga", 0.3333, 0.1667, 0.3706], ["Ga", 0.5, 0.5, 0.3706], ["Ga", 0.6667, 0.8333, 0.3706], ["Ga", 0.5, 0.0, 0.3706], ["Ga", 0.6667, 0.3333, 0.3706], ["Ga", 0.8333, 0.6667, 0.3706], ["Ga", 0.8333, 0.1667, 0.3706], ["N", 0.1667, 0.6667, 0.3572], ["N", 0.3333, 1.0, 0.3572], ["N", 0.1667, 0.1667, 0.3572], ["N", 0.3333, 0.5, 0.3572], ["N", 0.5, 0.8333, 0.3572], ["N", 0.5, 0.3333, 0.3572], ["N", 0.6667, 0.6667, 0.3572], ["N", 0.8333, 1.0, 0.3572], ["N", 0.6667, 0.1667, 0.3572], ["N", 0.8333, 0.5, 0.3572], ["N", 0.0, 0.8333, 0.3572], ["N", 1.0, 0.3333, 0.3572], ["H", 0.3333, 1.0, 0.3358], ["H", 0.1667, 0.1667, 0.3358], ["H", 0.3333, 0.5, 0.3358], ["H", 0.5, 0.8333, 0.3358], ["H", 0.6667, 0.6667, 0.3358], ["H", 0.6667, 0.1667, 0.3358], ["H", 0.8333, 0.5, 0.3358], ["H", 0.0, 0.8333, 0.3358], ["H", 1.0, 0.3333, 0.3358], ["Ga", 0.9961, 0.504, 0.0005], ["Ga", 0.1641, 0.8321, 0.0076], ["Ga", 0.0004, 0.0001, 0.0015], ["Ga", 0.1622, 0.3311, 0.0007], ["Ga", 0.3327, 0.6643, 0.9993], ["Ga", 0.3312, 0.1661, 0.9973], ["Ga", 0.5013, 0.4993, 0.9983], ["Ga", 0.6641, 0.8329, 0.9972], ["Ga", 0.4963, 0.9953, 0.9962], ["Ga", 0.6671, 0.3357, 0.9962], ["Ga", 0.8308, 0.6671, 0.9988], ["Ga", 0.8353, 0.1695, 0.0077], ["N", 0.1675, 0.6666, 0.0143], ["N", 0.3339, 0.0006, 0.0125], ["N", 0.1683, 0.1673, 0.0139], ["N", 0.3324, 0.497, 0.0131], ["N", 0.4988, 0.8334, 0.0124], ["N", 0.4994, 0.3305, 0.012], ["N", 0.6659, 0.6696, 0.0128], ["N", 0.8299, 0.9987, 0.0138], ["N", 0.6634, 0.1655, 0.0117], ["N", 0.8284, 0.4997, 0.0134], ["N", 0.9973, 0.8312, 0.0148], ["N", 0.9989, 0.3388, 0.0151], ["Ga", 0.1674, 0.6651, 0.0552], ["Ga", 0.3357, 0.0026, 0.0543], ["Ga", 0.1682, 0.1674, 0.0542], ["Ga", 0.3343, 0.4997, 0.0538], ["Ga", 0.5003, 0.8336, 0.0532], ["Ga", 0.5001, 0.3335, 0.053], ["Ga", 0.6661, 0.6669, 0.0534], ["Ga", 0.8319, 0.9974, 0.0549], ["Ga", 0.6638, 0.1671, 0.0539], ["Ga", 0.8316, 0.4997, 0.0537], ["Ga", 0.9976, 0.8321, 0.0554], ["Ga", 0.0017, 0.3357, 0.0556], ["N", 0.0, 0.5, 0.0679], ["N", 0.1667, 0.8333, 0.0679], ["N", 0.0, 0.0, 0.0679], ["N", 0.1667, 0.3333, 0.0679], ["N", 0.3333, 0.6667, 0.0679], ["N", 0.3333, 0.1667, 0.0679], ["N", 0.5, 0.5, 0.0679], ["N", 0.6667, 0.8333, 0.0679], ["N", 0.5, 0.0, 0.0679], ["N", 0.6667, 0.3333, 0.0679], ["N", 0.8333, 0.6667, 0.0679], ["N", 0.8333, 0.1667, 0.0679], ["Ga", 0.0, 0.5, 0.1089], ["Ga", 0.1667, 0.8333, 0.1089], ["Ga", 0.0, 0.0, 0.1089], ["Ga", 0.1667, 0.3333, 0.1089], ["Ga", 0.3333, 0.6667, 0.1089], ["Ga", 0.3333, 0.1667, 0.1089], ["Ga", 0.5, 0.5, 0.1089], ["Ga", 0.6667, 0.8333, 0.1089], ["Ga", 0.5, 0.0, 0.1089], ["Ga", 0.6667, 0.3333, 0.1089], ["Ga", 0.8333, 0.6667, 0.1089], ["Ga", 0.8333, 0.1667, 0.1089], ["N", 0.1667, 0.6667, 0.1224], ["N", 0.3333, 1.0, 0.1224], ["N", 0.1667, 0.1667, 0.1224], ["N", 0.3333, 0.5, 0.1224], ["N", 0.5, 0.8333, 0.1224], ["N", 0.5, 0.3333, 0.1224], ["N", 0.6667, 0.6667, 0.1224], ["N", 0.8333, 1.0, 0.1224], ["N", 0.6667, 0.1667, 0.1224], ["N", 0.8333, 0.5, 0.1224], ["N", 0.0, 0.8333, 0.1224], ["N", 1.0, 0.3333, 0.1224], ["Ga", 0.1667, 0.6667, 0.1634], ["Ga", 0.3333, 1.0, 0.1634], ["Ga", 0.1667, 0.1667, 0.1634], ["Ga", 0.3333, 0.5, 0.1634], ["Ga", 0.5, 0.8333, 0.1634], ["Ga", 0.5, 0.3333, 0.1634], ["Ga", 0.6667, 0.6667, 0.1634], ["Ga", 0.8333, 1.0, 0.1634], ["Ga", 0.6667, 0.1667, 0.1634], ["Ga", 0.8333, 0.5, 0.1634], ["Ga", 0.0, 0.8333, 0.1634], ["Ga", 1.0, 0.3333, 0.1634], ["N", 0.0, 0.5, 0.1768], ["N", 0.1667, 0.8333, 0.1768], ["N", 0.0, 0.0, 0.1768], ["N", 0.1667, 0.3333, 0.1768], ["N", 0.3333, 0.6667, 0.1768], ["N", 0.3333, 0.1667, 0.1768], ["N", 0.5, 0.5, 0.1768], ["N", 0.6667, 0.8333, 0.1768], ["N", 0.5, 0.0, 0.1768], ["N", 0.6667, 0.3333, 0.1768], ["N", 0.8333, 0.6667, 0.1768], ["N", 0.8333, 0.1667, 0.1768], ["Ga", 0.0, 0.5, 0.2179], ["Ga", 0.1667, 0.8333, 0.2179], ["Ga", 0.0, 0.0, 0.2179], ["Ga", 0.1667, 0.3333, 0.2179], ["Ga", 0.3333, 0.6667, 0.2179], ["Ga", 0.3333, 0.1667, 0.2179], ["Ga", 0.5, 0.5, 0.2179], ["Ga", 0.6667, 0.8333, 0.2179], ["Ga", 0.5, 0.0, 0.2179], ["Ga", 0.6667, 0.3333, 0.2179], ["Ga", 0.8333, 0.6667, 0.2179], ["Ga", 0.8333, 0.1667, 0.2179], ["N", 0.1667, 0.6667, 0.2313], ["N", 0.3333, 1.0, 0.2313], ["N", 0.1667, 0.1667, 0.2313], ["N", 0.3333, 0.5, 0.2313], ["N", 0.5, 0.8333, 0.2313], ["N", 0.5, 0.3333, 0.2313], ["N", 0.6667, 0.6667, 0.2313], ["N", 0.8333, 1.0, 0.2313], ["N", 0.6667, 0.1667, 0.2313], ["N", 0.8333, 0.5, 0.2313], ["N", 0.0, 0.8333, 0.2313], ["N", 1.0, 0.3333, 0.2313], ["H", 0.3333, 1.0, 0.2527], ["H", 0.1667, 0.1667, 0.2527], ["H", 0.3333, 0.5, 0.2527], ["H", 0.5, 0.8333, 0.2527], ["H", 0.6667, 0.6667, 0.2527], ["H", 0.6667, 0.1667, 0.2527], ["H", 0.8333, 0.5, 0.2527], ["H", 0.0, 0.8333, 0.2527], ["H", 1.0, 0.3333, 0.2527], ["N", 0.8943, 0.0529, 0.914], ["Y", 0.2074, 0.7108, 0.7301], ["Y", 0.3315, 0.3282, 0.6477], ["O", 0.2524, 0.849, 0.8855], ["O", 0.454, 0.857, 0.8265], ["Y", 0.092, 0.3698, 0.7118], ["O", 0.4516, 0.7957, 0.7317], ["O", 0.5809, 0.0745, 0.755], ["O", 0.2509, 0.5759, 0.6936], ["O", 0.676, 0.3407, 0.9579], ["Y", 0.157, 0.6318, 0.654], ["O", 0.6765, 0.7809, 0.8473], ["Y", 0.0752, 0.2162, 0.8286], ["O", 0.6396, 0.3388, 0.7562], ["O", 0.6744, 0.4216, 0.9011], ["O", 0.6628, 0.6143, 0.6944], ["N", 0.6361, 0.0515, 0.8929], ["O", 0.0917, 0.711, 0.6887], ["Y", 0.7133, 0.6095, 0.8734], ["O", 0.9476, 0.2163, 0.7909], ["O", 0.8605, 0.2987, 0.7249], ["O", 0.2874, 0.0289, 0.8384], ["O", 0.9854, 0.0482, 0.6257], ["O", 0.611, 0.2196, 0.8427], ["N", 0.9113, 0.4681, 0.801], ["Y", 0.7613, 0.2944, 0.8795], ["O", 0.2134, 0.2112, 0.8632], ["Y", 0.8829, 0.4598, 0.7561], ["O", 0.4926, 0.9955, 0.9579], ["Y", 0.504, 0.1543, 0.6523], ["Y", 0.1391, 0.4789, 0.9383], ["Y", 0.9986, 0.2459, 0.6437], ["Y", 0.2224, 0.1511, 0.7092], ["O", 0.1215, 0.5067, 0.7514], ["N", 0.2994, 0.1271, 0.6305], ["O", 0.9051, 0.7066, 0.8998], ["O", 0.3832, 0.6249, 0.7888], ["O", 0.6575, 0.719, 0.9052], ["Y", 0.8278, 0.836, 0.8132], ["O", 0.0141, 0.4646, 0.6267], ["O", 0.8899, 0.5057, 0.8566], ["O", 0.8652, 0.7055, 0.6302], ["Y", 0.4099, 0.2623, 0.8333], ["O", 0.4129, 0.138, 0.8998], ["Si", 0.8079, 0.3231, 0.6942], ["Y", 0.8524, 0.5295, 0.9324], ["O", 0.9783, 0.6704, 0.7415], ["O", 0.716, 0.9108, 0.7857], ["O", 0.1051, 0.3038, 0.9644], ["O", 0.3127, 0.3677, 0.9205], ["Y", 0.2048, 0.9512, 0.7968], ["O", 0.0096, 0.9441, 0.7822], ["O", 0.521, 0.847, 0.6737], ["Y", 0.4521, 0.9971, 0.862], ["Y", 0.2916, 0.4224, 0.8784], ["Y", 0.781, 0.2352, 0.8129], ["O", 0.5144, 0.5029, 0.9603], ["O", 0.9735, 0.4487, 0.9064], ["Y", 0.3155, 0.9719, 0.9274], ["Y", 0.4544, 0.6554, 0.833], ["O", 0.4313, 0.1308, 0.7893], ["O", 0.4032, 0.1614, 0.734], ["Si", 0.5157, 0.8421, 0.6397], ["O", 0.2855, 0.5951, 0.9032], ["O", 0.7949, 0.9761, 0.722], ["N", 0.2118, 0.5237, 0.8429], ["O", 0.2595, 0.8074, 0.7736], ["O", 0.8456, 0.6792, 0.9613], ["O", 0.3669, 0.7043, 0.6286], ["O", 0.1481, 0.2593, 0.6777], ["O", 0.4371, 0.2804, 0.6819], ["Y", 0.4743, 0.6548, 0.7036], ["O", 0.1209, 0.9711, 0.9175], ["Y", 0.2791, 0.4054, 0.7689], ["Y", 0.4903, 0.3213, 0.9309], ["O", 0.8674, 0.2, 0.8493], ["Y", 0.1243, 0.6192, 0.8754], ["Y", 0.6282, 0.0, 0.7142], ["O", 0.0736, 0.9512, 0.6912], ["Y", 0.9153, 0.0542, 0.7607], ["N", 0.2702, 0.2806, 0.803], ["Si", 0.9102, 0.5777, 0.8259], ["Y", 0.7015, 0.0448, 0.9352], ["Y", 0.7854, 0.9887, 0.873], ["Y", 0.4942, 0.8614, 0.7802], ["O", 0.4077, 0.4592, 0.7285], ["O", 0.7789, 0.4547, 0.6951], ["O", 0.7958, 0.6289, 0.8244], ["Y", 0.6961, 0.5315, 0.6513], ["O", 0.0727, 0.7187, 0.8255], ["O", 0.6613, 0.8428, 0.9583], ["O", 0.32, 0.6464, 0.9616], ["O", 0.65, 0.8429, 0.6264], ["O", 0.1644, 0.8049, 0.6279], ["Y", 0.1191, 0.1534, 0.9354], ["Si", 0.5098, 0.1735, 0.7596], ["Y", 0.1653, 0.6038, 0.8019], ["O", 0.0055, 0.5264, 0.963], ["O", 0.9451, 0.3529, 0.6762], ["Y", 0.9209, 0.7303, 0.705], ["O", 0.9667, 0.9869, 0.8441], ["N", 0.6551, 0.3331, 0.6308], ["Y", 0.8675, 0.8403, 0.9305], ["O", 0.5132, 0.508, 0.6285], ["O", 0.6651, 0.1799, 0.6861], ["O", 0.512, 0.982, 0.6274], ["O", 0.187, 0.3567, 0.6227], ["O", 0.3228, 0.1508, 0.9588], ["Y", 0.1328, 0.9807, 0.8724], ["Y", 0.5624, 0.401, 0.7174], ["Y", 0.0816, 0.9322, 0.6452], ["O", 0.4821, 0.4798, 0.8552], ["O", 0.9934, 0.989, 0.9648], ["O", 0.1219, 0.2236, 0.7382], ["Y", 0.4853, 0.6477, 0.9344]]}, "definitions": "The barrier for holes is the channel's valence edge less the insulator's, and that for electrons is the insulator's conduction edge less the channel's. By our own rule, the glass's valence edge passes over one filled level for every 20 anions, which in oxides usually puts it 0.2 to 0.7 eV under the highest, and with nitrogen can put it further. Its conduction edge passes over up to as many empty levels that are spread over fewer than ten atoms.", "run_times": ["r²SCAN and HSE06 on the channel's crystal (4 atoms): 11 s on 16 vCPUs (Intel Xeon).", "melt, quench and vibrations of the glass with PET-MAD, 6 runs (99 atoms): 2,158 to 2,741 s each on 4 vCPUs (AMD EPYC).", "r²SCAN relaxation of the glass in the DFT code, 6 runs (99 atoms): 175 to 504 s each on 16 vCPUs (AMD EPYC, Intel Xeon).", "levels of the glass in the DFT code, once with HSE06 and twice with dielectric-dependent PBE0, 6 runs (99 atoms): 181 to 263 s each on 16 vCPUs (AMD EPYC).", "melt and quench of the insulator on the channel with PET-MAD, 10 runs (283 atoms): 1,406 to 5,101 s each on 16 vCPUs (AMD EPYC).", "r²SCAN relaxation of the stack in the DFT code, 10 runs (373 atoms): 335 to 812 s each on 16 vCPUs (AMD EPYC, Intel Xeon)."]}